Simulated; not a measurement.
{"formula": "MnF4", "space_group": "I4_1/a", "property": "phonon spectrum", "method": {"name": "harmonic phonons by finite displacements in r²SCAN+U", "program": "The DFT code for the forces and phonopy 4.13 for the interpolation, with our own scripts for the force constants and sums", "known_error": "In our tests of r²SCAN on magnetic insulators, mostly with a U, the highest optical frequency at Γ, without any longitudinal shift, was typically 1% from the measured one and at worst 35% (17 crystals), and the entropy, which lacks the spins' part, up to 22% too low (4)."}, "notes": ["The force constants are from frozen waves at 4 distinct wavevectors, on a superlattice that is at least 12 Å across.", "The LO–TO splitting is from Born charges and ε∞ found by perturbation theory with PBEsol+U, on the crystal as relaxed in PBEsol+U, with a U of 3.9 eV on Mn, so the longitudinal modes and the highest frequency are less sure than the rest.", "The optical frequencies at Γ are without the shift of the longitudinal modes.", "The sums over the modes are given whether or not the crystal survives to each temperature, and leave out anharmonicity, thermal expansion and the spins' part.", "An instability between the calculated wavevectors could be missed, as could a weak one to a uniform strain.", "The Debye temperature is that of a Debye spectrum with the same mean frequency, and can lie far from the usual one, which rests on the sound waves.", "The dispersion's lines are in the reciprocal axes of the conventional cell, and run from Γ up to the wave that doubles the primitive cell. A point with * is interpolated, which is least sure for the lowest branches, and can make a real mode imaginary. At ζ = 0 the longitudinal modes have their shift for that direction. Only the lowest and the highest modes are listed, and … stands for the rest.", "Wavevectors q are in the reciprocal axes of the conventional cell. After ≡ comes the shortest equivalent one.", "The remaining notes are on the crystal's structure and ground state.", "In our tests on five chlorides and bromides, the gap in r²SCAN with a U was up to 1.5 eV too narrow. We have tested no fluoride, whose gap may be several eV too narrow.", "r²SCAN+U can choose the wrong magnetic order, or give one to a crystal that really has none."], "caution": "The crystal's structure or ground state is in some doubt; see the notes after the results.", "values": {"has_imaginary_modes": false, "highest_frequency_cm-1": 783, "optical_frequencies_at_gamma_cm-1": [65, 78, 83, 86, 86, 92, 92, 92, 97, 110, 119, 120, 120, 125, 139, 143, 143, 145, 145, 152, 156, 167, 167, 167, 169, 175, 175, 188, 193, 193, 197, 198, 203, 206, 208, 210, 210, 228, 240, 244, 244, 244, 251, 251, 259, 259, 276, 276, 276, 279, 279, 280, 280, 288, 288, 293, 299, 299, 305, 311, 315, 326, 328, 328, 329, 329, 333, 341, 349, 353, 353, 355, 357, 369, 376, 376, 385, 394, 397, 397, 400, 403, 413, 413, 420, 493, 494, 494, 495, 496, 498, 502, 502, 510, 567, 567, 587, 589, 589, 589, 603, 733, 738, 738, 742, 744, 745, 745, 747, 747, 755, 755, 757, 763, 763, 763, 766], "highest_longitudinal_frequency_at_gamma_cm-1": 783, "frequencies_at_zone_boundary_cm-1": {"q = (1/2, 0, 1/2)": [39, 51, 58, 66, 71, 83, 83, 87, 94, 95, 99, 100, 105, 113, 116, 116, 123, 125, 138, 139, 146, 148, 153, 156, 158, 160, 166, 172, 173, 182, 187, 192, 193, 195, 197, 201, 201, 207, 210, 213, 229, 237, 238, 245, 252, 253, 258, 264, 267, 272, 273, 275, 280, 284, 284, 284, 285, 289, 290, 299, 301, 305, 307, 310, 323, 326, 328, 334, 336, 341, 341, 348, 352, 356, 357, 362, 364, 367, 379, 384, 387, 388, 401, 406, 409, 410, 423, 425, 493, 494, 495, 499, 502, 503, 505, 508, 530, 557, 572, 578, 581, 587, 607, 608, 732, 733, 734, 736, 740, 740, 742, 746, 748, 754, 755, 760, 766, 771, 772, 780], "q = (1/2, 1/2, 0)": [41, 41, 67, 67, 77, 77, 91, 91, 97, 97, 98, 98, 106, 106, 112, 112, 123, 123, 138, 138, 149, 149, 155, 155, 163, 163, 168, 168, 176, 176, 188, 188, 194, 194, 202, 202, 206, 206, 210, 210, 230, 230, 242, 242, 244, 244, 267, 267, 271, 271, 278, 278, 280, 280, 282, 282, 290, 290, 297, 297, 302, 302, 309, 309, 326, 326, 331, 331, 339, 339, 344, 344, 357, 357, 362, 362, 364, 364, 370, 370, 394, 394, 406, 406, 409, 409, 414, 414, 494, 494, 500, 500, 501, 501, 504, 504, 577, 577, 577, 577, 595, 595, 601, 601, 735, 735, 743, 743, 745, 745, 748, 748, 753, 753, 758, 758, 760, 760, 778, 778], "q = (0, 0, 1) ≡ (1, 0, 0)": [58, 58, 61, 61, 69, 69, 72, 72, 104, 104, 108, 108, 108, 108, 119, 119, 121, 121, 136, 136, 146, 146, 147, 147, 170, 170, 170, 170, 178, 178, 188, 188, 188, 188, 199, 199, 204, 204, 209, 209, 238, 238, 238, 238, 263, 263, 264, 264, 268, 268, 278, 278, 281, 281, 282, 282, 288, 288, 291, 291, 300, 300, 306, 306, 327, 327, 332, 332, 338, 338, 344, 344, 352, 352, 358, 358, 374, 374, 384, 384, 388, 388, 389, 389, 416, 416, 422, 422, 492, 492, 494, 494, 498, 498, 504, 504, 571, 571, 578, 578, 595, 595, 600, 600, 735, 735, 742, 742, 745, 745, 751, 751, 751, 751, 753, 753, 771, 771, 771, 771]}, "dispersion_cm-1": {"(ζ, 0, 0)": {"ζ = 0": [0, 0, 0, 65, 78, 83, 86, 87, 92, 92, 92, 97, 110, 119, 120, 120, 125, 139, 143, 143, "…", 757, 763, 763, 763, 766, 779], "ζ = 1/2*": [32, 35, 62, 67, 74, 80, 84, 85, 90, 96, 102, 103, 107, 111, 114, "…", 756, 761, 769, 771, 778], "ζ = 1": [58, 58, 61, 61, 69, 69, 72, 72, 104, 104, 108, 108, 108, 108, 119, 119, 121, 121, 136, 136, 146, 146, 147, 147, 170, 170, 170, 170, 178, 178, "…", 751, 751, 751, 751, 753, 753, 771, 771, 771, 771]}, "(ζ, ζ, 0)": {"ζ = 0": [0, 0, 0, 65, 78, 83, 86, 87, 92, 92, 92, 97, 110, 119, 120, 120, 125, 139, 143, 143, "…", 757, 763, 763, 763, 766, 779], "ζ = 1/4*": [22, 34, 45, 63, 76, 85, 86, 89, 89, 93, 99, 99, 110, 113, 116, "…", 757, 761, 763, 772, 779], "ζ = 1/2": [41, 41, 67, 67, 77, 77, 91, 91, 97, 97, 98, 98, 106, 106, 112, 112, 123, 123, 138, 138, 149, 149, 155, 155, 163, 163, 168, 168, 176, 176, "…", 748, 748, 753, 753, 758, 758, 760, 760, 778, 778]}, "(0, 0, ζ)": {"ζ = 0": [0, 0, 0, 65, 78, 83, 86, 86, 92, 92, 92, 97, 110, 119, 120, 120, 125, 139, 143, 143, 145, 145, "…", 757, 760, 763, 763, 766, 783], "ζ = 1/2*": [47, 47, 49, 65, 68, 68, 76, 86, 95, 97, 102, 103, 103, 113, 113, 118, 128, 134, 134, 136, "…", 755, 766, 766, 769, 769, 779], "ζ = 1": [58, 58, 61, 61, 69, 69, 72, 72, 104, 104, 108, 108, 108, 108, 119, 119, 121, 121, 136, 136, 146, 146, 147, 147, 170, 170, 170, 170, 178, 178, "…", 751, 751, 751, 751, 753, 753, 771, 771, 771, 771]}}, "density_of_states": {"bin_width_cm-1": 40, "percent_of_modes": [1, 4, 9, 7, 9, 6, 9, 9, 9, 6, 4, 0, 7, 1, 5, 1, 0, 0, 10, 4]}, "mean_frequency_cm-1": 347, "mean_frequency_by_element_cm-1": {"Mn": 367, "F": 342}, "debye_temperature_of_the_mean_frequency_K": 665, "widest_gap_cm-1": 104, "branch_groups": [{"branches": 40, "range_cm-1": [0, 213], "kinetic_energy_percent": {"F": 80, "Mn": 20}}, {"branches": 24, "range_cm-1": [228, 315], "kinetic_energy_percent": {"F": 84, "Mn": 16}}, {"branches": 24, "range_cm-1": [322, 443], "kinetic_energy_percent": {"F": 82, "Mn": 18}}, {"branches": 16, "range_cm-1": [491, 627], "kinetic_energy_percent": {"F": 80, "Mn": 20}}, {"branches": 16, "range_cm-1": [731, 783], "kinetic_energy_percent": {"F": 71, "Mn": 29}}], "zero_point_energy_meV_per_atom": 64.5, "vibrational_free_energy_meV_per_atom": {"50 K": 64, "100 K": 62, "200 K": 53, "298 K": 35, "600 K": -55, "1000 K": -231}, "vibrational_entropy_J_per_K_mol_atoms": {"50 K": 1.5, "100 K": 5.4, "200 K": 13.7, "298 K": 20.7, "600 K": 35.7, "1000 K": 47.9}, "isochoric_heat_capacity_J_per_K_mol_atoms": {"50 K": 3.1, "100 K": 8.4, "200 K": 15.6, "298 K": 19.3, "600 K": 23.2, "1000 K": 24.3}, "isochoric_specific_heat_at_298_K_J_per_g_K": 0.738, "mean_on_site_force_constant_N_per_m": {"Mn": 616, "F": 176}, "rms_displacement_along_one_axis_at_298_K_Å": {"Mn": 0.091, "F": 0.122}, "rms_displacement_along_one_axis_at_0_K_Å": {"Mn": 0.04, "F": 0.064}, "rms_displacement_by_axis_at_298_K_Å": {"Mn": {"c": 0.108, "perpendicular to c": 0.082}, "F": {"c": 0.128, "perpendicular to c": 0.12}}}, "structure": {"origin_choice": 2, "cell": {"a": 12.611, "c": 6.061}, "sites": [["Mn", "16f", 0.1203, 0.12, 0.2634], ["F", "16f", 0.0254, 0.3822, 0.2194], ["F", "16f", 0.0296, 0.3612, 0.7993], ["F", "16f", 0.1128, 0.0206, 0.4535], ["F", "16f", 0.1308, 0.017, 0.0264]], "relaxed_in": "r²SCAN+U (U = 1.7 eV on Mn)", "starting_structure": "a calculated one from the Materials Project"}, "ground_state": {"method": "r²SCAN+U", "program": "dft", "energy_above_hull_meV_per_atom": 0, "magnetic_order": "antiferromagnetic", "kind_of_order_is_decided_in_this_method": false}, "notes_on_the_results": {"notes": ["The zone's boundary is listed only where a wave doubles the cell. The softest mode there has 60% of its kinetic energy on F and 40% on Mn. F moves furthest.", "The forces are those of its calculated antiferromagnetic order at 0 K.", "The remaining notes are on the crystal's structure and ground state.", "The magnetic order is undecided, since the lowest states are too close to rank with confidence.", "The gap depends on the order: in r²SCAN+U and on the same k-points, another state, with a net moment of 3.0 μB per formula unit, has a gap that is 0.26 eV narrower."]}, "run_times": {"this_property": ["r²SCAN+U single point, 136 runs (spin-polarised): from 51 s (40 atoms, 64 k-points) to 3.5 min (80 atoms, 32 k-points) on 16 vCPUs, summing to 4.4 h.", "PBEsol+U single point (40 atoms, 24 k-points, spin-polarised): 55 s on 4 vCPUs (AMD EPYC).", "PBEsol+U single point (40 atoms, 81 k-points, spin-polarised): 31 s on 16 vCPUs (AMD EPYC).", "PBEsol+U relaxation, 2 runs (40 atoms, 24 k-points, spin-polarised): 20 s (2 steps) and 36 s (8 steps) on 16 vCPUs (AMD EPYC).", "PBEsol+U single point with band energies, 2 runs (40 atoms, 81 k-points, spin-polarised): 47 s (bands at 16 k-points) and 64 s (bands at 38 k-points) on 16 vCPUs (AMD EPYC).", "PBEsol+U DFPT permittivity and Born charges with their ground state (40 atoms, 32 k-points, further k-points of its own for the field's response, spin-polarised): 74 s on 16 vCPUs (AMD EPYC).", "phonopy, phonon spectrum and thermal properties from given force constants (40 atoms): 28 s on 4 vCPUs (AMD EPYC).", "phonopy, phonon density of states from given force constants (40 atoms): 13 s on 4 vCPUs (AMD EPYC).", "phonopy, phonon dispersion from given force constants (40 atoms): 3 s on 4 vCPUs (AMD EPYC).", "Together these used 72 vCPU-hours."]}}